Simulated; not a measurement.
{"formula": "Sc2Mn3Si4", "space_group": "P2_1/c", "property": "electric field gradients and quadrupole couplings", "method": {"name": "r²SCAN", "program": "dft", "known_error": "In our tests on 74 crystals, none a known magnet or with a U, 83 quadrupole couplings lay typically 10% from the measured ones, but small ones can be far off, and in four salts with nearly degenerate d orbitals Fe's Mössbauer splittings were mostly 1.6 to 3 times too large."}, "notes": ["The gradients are for atoms at rest. Vzz is the tensor's principal value of largest size. A coupling is the size of eQVzz/h, for the isotope's tabulated quadrupole moment Q (Stone, IAEA, INDC(NDS)-0833, 2021). A site's number counts its element's sites in the structure's order.", "The gradients are those of the magnetic state, whose order, uneven filling of the orbitals or slight distortion can give a site a gradient or an asymmetry that the structure's symmetry forbids. Where it makes a site's atoms differ, the largest is given. An NQR line leaves out the hyperfine field of that order, which would split it.", "The remaining notes are on the crystal's structure and ground state.", "r²SCAN can give a metal moments that are too large, or that the real one lacks, and can choose the wrong order."], "caution": "Some of these results are doubtful; see the notes after them.", "structure": {"cell": {"a": 6.507, "b": 6.564, "c": 6.488, "beta": 109.33}, "sites": [["Sc", "4e", 0.3117, 0.1722, 0.4383], ["Mn", "2a", 0, 0, 0], ["Mn", "4e", 0.2579, 0.6586, 0.2524], ["Si", "4e", 0.006, 0.6337, 0.8706], ["Si", "4e", 0.408, 0.5459, 0.6331]], "relaxed_in": "r²SCAN", "starting_structure": "a calculated one from the Alexandria database"}, "values": {"sites": {"Sc": {"Vzz_1e21_V_per_m2": 1.43, "asymmetry": 0.51, "Vzz_axis": "at 33° to its shortest bond (to Si)", "isotope": "45Sc", "quadrupole_coupling_size_MHz": 7.62, "highest_NQR_line_MHz": 1.59}, "Mn1": {"Vzz_1e21_V_per_m2": -0.52, "asymmetry": 0.51, "isotope": "55Mn", "quadrupole_coupling_size_MHz": 4.19, "highest_NQR_line_MHz": 1.2}, "Mn2": {"Vzz_1e21_V_per_m2": -1.32, "asymmetry": 0.56, "isotope": "55Mn", "quadrupole_coupling_size_MHz": 10.5, "highest_NQR_line_MHz": 3.0}, "Si1": {"Vzz_1e21_V_per_m2": 1.3, "asymmetry": 0.87}, "Si2": {"Vzz_1e21_V_per_m2": 1.78, "asymmetry": 0.35}}}, "ground_state": {"method": "r²SCAN", "program": "dft", "energy_above_hull_meV_per_atom": 9, "magnetic_order": "antiferromagnetic"}, "notes_on_the_results": {"notes": ["At Mn1, Mn2, Si1 and Si2, a coarser mesh of k-points may change the gradient by up to a quarter, or by 0.04 × 10²¹ V/m² where it is small.", "Where the asymmetry is near 1, Vzz's sign and axis say little."]}, "run_times": {"this_property": ["r²SCAN single point with electric field gradients, 2 runs (36 atoms, spin-polarised): 47 s (120 k-points) and 90 s (192 k-points) on 16 vCPUs (AMD EPYC)."]}}